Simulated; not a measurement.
{"formula": "BaTiSe3", "space_group": "C2/m", "property": "relaxed structure and formation energy", "method": {"name": "r²SCAN+rVV10", "program": "dft"}, "notes": ["A learned potential took the relaxation's first steps, and DFT finished it. No distortion of lower symmetry was looked for, except any that an order of spins or orbitals brings, so the crystal may be unstable against one.", "The hull is built from a list of measured and predicted phases of these elements, in the same method. Most of those were relaxed by a learned potential and then loosely by DFT, which in a few left the potential's cell as it was.", "In our tests the cohesive energies of 22 transition metals missed by 0.4 eV per atom on average, and a compound carries its elements' errors in proportion.", "A label such as Ti1 counts that element's sites, in the structure's order.", "The formation energy is relative to bcc Ba, ω-Ti (lower in r²SCAN+rVV10 than its usual form) and trigonal Se."], "caution": "Some of these results are doubtful; see the notes after them.", "values": {"formation_energy_eV_per_atom": -1.77, "energy_above_hull_meV_per_atom": 1, "cohesive_energy_eV_per_atom": 4.82, "band_gap_eV": 0.0, "states_at_fermi_level_per_eV_per_atom": 0.18, "unenhanced_sommerfeld_coefficient_mJ_per_K2_per_mol_of_atoms": 0.42, "density_g_per_cm3": 5.42, "volume_Å3_per_atom": 25.87, "magnetic_order": "none", "dimensions_of_bonding": 3, "is_polar": false, "nearest_neighbours_Å": {"Ti–Se": 2.54, "Ba–Se": 3.29}, "neighbours": {"Ba": "12 Se at 3.29 to 4.06 Å [BaSe₁₂ anticuboctahedron]", "Ti1": "6 Se (2 at 2.55 and 4 at 2.56 Å) and 2 Ti at 3.04 Å [TiSe₆ octahedron]", "Ti2": "6 Se (2 at 2.54 and 4 at 2.56 Å) and 2 Ti at 3.04 Å [TiSe₆ octahedron]", "Se1": "2 Ti at 2.54 and 2.55 Å (73° apart) and 4 Ba (1 at 3.29, 2 at 3.52 and 1 at 4.06 Å)", "Se2": "2 Ti at 2.56 Å (73° apart) and 4 Ba at 3.42 to 3.83 Å"}, "lowest_mixture_of_other_formulas": [{"formula": "Ba2TiSe4", "space_group": "P2_1/m", "share_of_atoms": 0.7, "formation_energy_eV_per_atom": -1.971, "structure_is_from": "Alexandria"}, {"formula": "TiSe2", "space_group": "P-3m1", "share_of_atoms": 0.3, "formation_energy_eV_per_atom": -1.304, "structure_is_from": "the Materials Project"}], "energy_above_that_mixture_meV_per_atom": 1}, "measured": ["Measured on BaTiSe3 (P31c): band gap 0.2 eV (lowest absorption edge in polarised infrared transmission)."], "structure": {"cell": {"a": 12.193, "b": 7.019, "c": 6.088, "beta": 96.75}, "sites": [["Ba", "4i", 0.3375, 0, 0.2521], ["Ti", "2a", 0, 0, 0], ["Ti", "2c", 0, 0, 0.5], ["Se", "4i", 0.1684, 0, 0.789], ["Se", "8j", 0.0864, 0.2521, 0.2702]], "relaxed_in": "r²SCAN+rVV10", "before_relaxation": {"source": "a calculated one from the Alexandria database", "space_group": "C2/m", "cell": {"a": 12.402, "b": 7.062, "c": 6.123, "beta": 96.58}, "sites": [["Ba", "4i", 0.3372, 0, 0.2512], ["Ti", "2a", 0, 0, 0], ["Ti", "2c", 0, 0, 0.5], ["Se", "4i", 0.1675, 0, 0.7878], ["Se", "8j", 0.086, 0.2528, 0.2695]]}}, "notes_on_the_results": {"notes": ["The states at the Fermi level are averaged over about 0.1 eV. Its bands overlap so little that this average may be what gives it most of them, so they and the Sommerfeld coefficient are only rough.", "Through its 12 Se, Ba shares faces with 8 Ba and 6 Ti, and corners with 6 Ba and 6 Ti. Through its 6 Se, each Ti shares faces with 6 Ba and 2 Ti, and corners with 6 Ba.", "Another structure of this formula, one from the Materials Project in space group P6_3/mmc, lies 3 meV per atom above the crystal, which counts as a tie, and has nearly the same volume.", "No lower state came from starting with parallel spins. The first, coarse run had moments, which died in the relaxation.", "It has no gap, as the valence and conduction bands overlap, by at least 0.16 eV.", "Its bands, in r²SCAN+rVV10, touch or overlap only slightly, and that functional can close a real gap."], "on_the_method": {"known_error": "On compounds with a large volume per atom in our tests, it missed measured formation enthalpies by 0.06 eV per atom and volumes by 1.7% on average. Its competing phases and elements may have used any of our builds. Put on one zero, their energies agreed within 0.13 meV per atom in nine of ten, but about one magnetic run in fifty ended in another state."}}, "run_times": {"relaxation_and_ground_state": ["The learned potential PET-MAD, first guess at the structure, which DFT may not use (10 atoms): 13 s on 4 vCPUs (AMD EPYC).", "r²SCAN+rVV10 single point, 2 runs (10 atoms): 13 s (48 k-points, spin-polarised) and 24 s (135 k-points, light settings) on 4 vCPUs.", "r²SCAN+rVV10 single point, 3 runs (10 atoms): from 14 s (135 k-points, spin-polarised, light settings) to 16 s (360 k-points) on 16 vCPUs (Intel Xeon), summing to 44 s.", "r²SCAN+rVV10 relaxation, 2 runs (10 atoms, 160 k-points, spin-polarised, 5 steps): 32 to 40 s each on 16 vCPUs (Intel Xeon).", "r²SCAN+rVV10 single point with band energies, 3 runs (10 atoms, 192 k-points): from 14 s (bands at 10 k-points) to 29 s (bands at 216 k-points) on 16 vCPUs (Intel Xeon), summing to 58 s.", "Together these used 50 vCPU-minutes."]}}